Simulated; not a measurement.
{"formula": "Cr2Ti5O13", "space_group": "P-1", "property": "relaxed structure and formation energy", "method": {"name": "r²SCAN+U (U = 1 eV on Cr and 1.4 eV on Ti)", "program": "dft", "known_error": "On oxides and halides with a U in our tests, it missed measured formation enthalpies by 0.03 eV per atom and volumes by 1% on average. Its competing phases and elements may have used any of our builds. Put on one zero, their energies agreed within 0.13 meV per atom in nine of ten, but about one magnetic run in fifty ended in another state."}, "notes": ["A learned potential took the relaxation's first steps, and DFT finished it. No distortion of lower symmetry was looked for, except any that an order of spins or orbitals brings, so the crystal may be unstable against one.", "The hull is built from a list of measured and predicted phases of these elements, in the same method. Most of those were relaxed by a learned potential and then loosely by DFT, which in a few left the potential's cell as it was.", "The energies of the metals with a U, and of O₂, F₂ and Cl₂, each have a shift that is fitted to measured formation enthalpies.", "A label such as Cr1 counts that element's sites, in the structure's order.", "The formation energy is relative to Cr's fitted energy, Ti's fitted energy and O₂'s fitted energy.", "Our list of phases has no other structure of this formula, so none was compared.", "Its gap is called direct or indirect in the zone of the magnetic cell, which is twice as large as the crystal's primitive cell and folds its bands.", "In our tests on oxides, the gap in r²SCAN with a U missed measured ones by 0.5 eV on average, and was about as often too wide as too narrow.", "r²SCAN+U can choose the wrong magnetic order, or give one to a crystal that really has none."], "values": {"formation_energy_eV_per_atom": -3.042, "energy_above_hull_meV_per_atom": 28, "band_gap_eV": 1.69, "gap_is_direct": false, "least_direct_gap_eV": 1.77, "density_g_per_cm3": 4.43, "volume_Å3_per_atom": 10.34, "magnetic_order": "antiferromagnetic", "kind_of_order_is_decided_in_this_method": true, "net_moment_μB_per_formula_unit": 0.0, "dimensions_of_bonding": 3, "is_polar": false, "nearest_neighbours_Å": {"Ti–O": 1.87, "Cr–O": 1.93}, "neighbours": {"Cr1 and Cr2": "6 O at 1.93 to 2.07 Å [CrO₆ octahedron, angles 80 to 103°]", "Ti1, Ti2, Ti3, Ti4, Ti5 and Ti6": "6 O at 1.87 to 2.16 Å [TiO₆ octahedron, uneven bonds, angles 80 to 105°]", "O1, O3, O7, O8, O9, O10 and O13": "3 Ti at 1.87 to 2.04 Å", "O2 and O6": "3 Cr at 1.98 to 2.05 Å and 1 Ti at 2.02 to 2.03 Å", "O4": "2 Ti at 1.96 and 2.16 Å and 2 Cr at 2.05 and 2.07 Å", "O5": "2 Ti at 1.92 and 1.96 Å and 1 Cr at 1.94 Å", "O11": "2 Ti at 1.91 and 1.97 Å and 1 Cr at 1.94 Å", "O12": "1 Ti at 1.89 Å and 2 Cr at 1.93 Å"}, "shortest_distances_of_other_pairs_Å": {"Cr–Cr": 2.62, "Cr–Ti": 2.92, "Ti–Ti": 2.95}, "lowest_mixture_of_other_formulas": [{"formula": "TiO2", "space_group": "I4_1/amd", "share_of_atoms": 0.75, "formation_energy_eV_per_atom": -3.301, "structure_is_from": "the Materials Project"}, {"formula": "Cr2O3", "space_group": "R-3c", "share_of_atoms": 0.25, "formation_energy_eV_per_atom": -2.375, "structure_is_from": "the Materials Project"}], "energy_above_that_mixture_meV_per_atom": 28}, "structure": {"cell": {"a": 5.464, "b": 7.159, "c": 11.238, "alpha": 96.2, "beta": 90.47, "gamma": 108.61}, "sites": [["Cr", "2i", 0.1856, 0.2055, 0.5483], ["Cr", "2i", 0.1966, 0.7038, 0.5459], ["Ti", "1a", 0, 0, 0], ["Ti", "1c", 0, 0.5, 0], ["Ti", "2i", 0.2165, 0.0039, 0.2956], ["Ti", "2i", 0.2308, 0.5131, 0.306], ["Ti", "2i", 0.3833, 0.74, 0.8457], ["Ti", "2i", 0.3902, 0.2389, 0.8497], ["O", "2i", 0.0297, 0.5741, 0.8351], ["O", "2i", 0.0536, 0.4323, 0.5948], ["O", "2i", 0.1122, 0.2657, 0.9499], ["O", "2i", 0.1259, 0.2614, 0.3757], ["O", "2i", 0.1486, 0.1332, 0.7106], ["O", "2i", 0.2028, 0.9491, 0.4687], ["O", "2i", 0.2447, 0.0961, 0.141], ["O", "2i", 0.2814, 0.9739, 0.9012], ["O", "2i", 0.3213, 0.7847, 0.2462], ["O", "2i", 0.3594, 0.6661, 0.0104], ["O", "2i", 0.4252, 0.8127, 0.6865], ["O", "2i", 0.4486, 0.6495, 0.4402], ["O", "2i", 0.4989, 0.5027, 0.7953]], "relaxed_in": "r²SCAN+U (U = 1 eV on Cr and 1.4 eV on Ti)", "before_relaxation": {"source": "a calculated one from the Open Quantum Materials Database", "space_group": "P-1", "cell": {"a": 5.49, "b": 7.162, "c": 11.261, "alpha": 96.07, "beta": 90.02, "gamma": 108.65}, "sites": [["Cr", "2i", 0.1885, 0.2045, 0.5493], ["Cr", "2i", 0.2003, 0.7028, 0.5464], ["Ti", "1a", 0, 0, 0], ["Ti", "1c", 0, 0.5, 0], ["Ti", "2i", 0.2138, 0.0056, 0.2949], ["Ti", "2i", 0.2284, 0.5112, 0.3045], ["Ti", "2i", 0.3845, 0.74, 0.8465], ["Ti", "2i", 0.3919, 0.2384, 0.8499], ["O", "2i", 0.0291, 0.5749, 0.8349], ["O", "2i", 0.0526, 0.4302, 0.5958], ["O", "2i", 0.1113, 0.2663, 0.9496], ["O", "2i", 0.1242, 0.2599, 0.3758], ["O", "2i", 0.1511, 0.1299, 0.7122], ["O", "2i", 0.2045, 0.9482, 0.4678], ["O", "2i", 0.2434, 0.0987, 0.1401], ["O", "2i", 0.2837, 0.9733, 0.9025], ["O", "2i", 0.3182, 0.7839, 0.2454], ["O", "2i", 0.3601, 0.6652, 0.0107], ["O", "2i", 0.4278, 0.8136, 0.6869], ["O", "2i", 0.4486, 0.6449, 0.4388], ["O", "2i", 0.4967, 0.5026, 0.7958]]}}, "notes_on_the_results": {"notes": ["Through its 6 O, each Cr shares a face with 1 Cr, edges with 1 Cr and 2 Ti, and corners with 3 Cr (Cr–O–Cr 125 to 128°) and 4 Ti. Through their 6 O, Ti1 and Ti2 each share edges with 2 Ti, and corners with 8 Ti (Ti–O–Ti 129 to 131°). Through their 6 O, Ti3 and Ti4 each share edges with 2 Cr and 1 Ti, and corners with 3 Cr and 5 Ti (Ti–O–Ti 122 to 131°). Through their 6 O, Ti5 and Ti6 each share edges with 2 Ti, and corners with 1 Cr and 7 Ti (Ti–O–Ti 129 to 131°).", "The TiO₂ in the mixture lies 8 meV per atom below its usual form, which is in space group P4_2/mnm (COD 9001681).", "Occupations of the d shells' natural orbitals, out of 1 for each spin, with U = 1 eV on Cr and 1.4 eV on Ti: Cr1, majority 0.98, 0.97 × 2, 0.31, 0.30 and minority 0.24, 0.23, 0.11, 0.09, 0.08; Cr2, majority 0.98, 0.97, 0.96, 0.32, 0.31 and minority 0.25, 0.23, 0.11, 0.09 × 2; Ti1, 0.30, 0.29, 0.16 × 2, 0.14 in both spins; Ti2, 0.31, 0.28, 0.17, 0.16, 0.14 in both spins. Other sites are left out."]}, "run_times": {"relaxation_and_ground_state": ["The learned potential PET-OMat, first guess at the structure, which DFT may not use (40 atoms): 16 s on 4 vCPUs (AMD EPYC).", "r²SCAN+U single point, 44 runs: from 9 s (40 atoms, 18 k-points, light settings) to 2.8 min (80 atoms, 60 k-points, spin-polarised) on 16 vCPUs (AMD EPYC), summing to 19 min.", "r²SCAN+U relaxation, 3 runs (spin-polarised): from 38 s (40 atoms, 24 k-points, 7 steps) to 78 s (80 atoms, 12 k-points, 8 steps) on 16 vCPUs (AMD EPYC), summing to 2.7 min.", "r²SCAN+U single point with band energies, 2 runs (80 atoms, 60 k-points, spin-polarised): 3.9 min (bands at 51 k-points) and 4.5 min (bands at 83 k-points) on 16 vCPUs (AMD EPYC).", "Together these used 8.1 vCPU-hours."]}}